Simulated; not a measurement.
{"formula": "Ba2Gd2Si4O13", "space_group": "C2/c", "property": "dielectric response", "method": {"name": "r²SCAN finite displacements for the vibrations and the Born charges, by forces and Berry phases, and HSE06 perturbation theory for the electronic permittivity, at 0 K, in its magnetic order", "program": "dft", "known_error": "In our tests of this method on magnetic insulators in which HSE06 gave a value, most of them with a U, the electronic permittivity was typically 5% from the measured one (12 crystals, whose mean errors reached 10%), and the static one typically 7% (15, many measured at room temperature, whose mean errors reached 21%)."}, "notes": ["Perturbation theory here doesn't take r²SCAN with spin, so the electronic permittivity is HSE06's, on the same structure.", "The indices and the reflectance, at normal incidence, hold well below the gap and above the vibrations, and the polarisability is by Clausius and Mossotti's relation. A single permittivity is a mean over directions, and the single index and the reflectance follow from the mean electronic permittivity. The principal indices are listed lowest first, and the birefringence is their spread.", "Tensors have x along a and y in the plane of a and b, and a Born tensor is that of the atom at its site's listed position, with a row for each direction of the field. An element's sites are numbered in the structure's order.", "The listed frequencies are harmonic, at Γ and transverse, with each degenerate set given once. Stability away from Γ wasn't calculated.", "The remaining notes are on the crystal's structure and ground state.", "The gap in r²SCAN is typically 20 to 30% too narrow, by our tests.", "r²SCAN can choose the wrong magnetic order, or give one to a crystal that really has none."], "caution": "The crystal's structure or ground state is in some doubt; see the notes after the results.", "values": {"static_permittivity": 10.5, "electronic_permittivity": 3.05, "ionic_permittivity": 7.41, "refractive_index": 1.75, "principal_refractive_indices": [1.729, 1.752, 1.759], "birefringence": 0.03, "reflectance_below_the_gap": 0.074, "electronic_polarisability_Å3_per_formula_unit": 27.9, "static_permittivity_tensor": [[11.9, 0, -0.08], [0, 10.0, 0], [-0.08, 0, 9.46]], "electronic_permittivity_tensor": [[3.02, 0, -0.04], [0, 3.09, 0], [-0.04, 0, 3.04]], "born_charges_e": [{"site": "Ba", "mean": 2.73, "tensor": [[2.64, -0.19, 0.07], [-0.17, 2.66, -0.07], [0.07, -0.15, 2.88]]}, {"site": "Gd", "mean": 3.84, "tensor": [[3.8, -0.07, -0.15], [-0.16, 4.11, 0.03], [-0.15, -0.16, 3.62]]}, {"site": "Si1", "mean": 3.17, "tensor": [[3.06, 0.13, -0.1], [-0.13, 3.24, -0.09], [-0.39, -0.18, 3.2]]}, {"site": "Si2", "mean": 3.22, "tensor": [[3.29, 0.05, -0.26], [0.12, 3.16, 0.17], [-0.04, -0.13, 3.22]]}, {"site": "O1", "mean": -2.0, "tensor": [[-2.14, 0, 0.72], [0, -1.51, 0], [1.01, 0, -2.36]]}, {"site": "O2", "mean": -1.95, "tensor": [[-1.99, -0.29, -0.57], [-0.33, -1.76, -0.14], [-0.54, -0.08, -2.12]]}, {"site": "O3", "mean": -2.07, "tensor": [[-1.89, -0.49, 0.02], [-0.49, -2.29, 0.31], [-0.01, 0.32, -2.01]]}, {"site": "O4", "mean": -1.95, "tensor": [[-1.47, 0.32, 0.18], [0.26, -2.37, -0.18], [0.24, -0.18, -2.0]]}, {"site": "O5", "mean": -1.97, "tensor": [[-1.48, -0.17, 0], [-0.22, -2.27, 0.59], [-0.03, 0.56, -2.17]]}, {"site": "O6", "mean": -1.95, "tensor": [[-1.99, 0.18, 0.08], [0.14, -1.97, -0.13], [0.08, -0.12, -1.9]]}, {"site": "O7", "mean": -2.06, "tensor": [[-2.89, -0.09, 0.36], [-0.17, -1.76, -0.11], [0.27, -0.1, -1.54]]}], "infrared_active_frequencies_cm-1": [53, 59, 82, 87, 95, 100, 105, 123, 124, 154, 169, 175, 184, 184, 199, 200, 209, 212, 226, 240, 255, 258, 275, 277, 309, 323, 332, 341, 354, 354, 373, 382, 417, 435, 440, 445, 460, 461, 471, 483, 499, 523, 563, 565, 637, 679, 710, 830, 838, 875, 879, 890, 921, 936, 957, 995, 1015, 1016, 1046, 1059], "permittivity_that_each_adds": [0.01, 0.08, 0.92, 0.2, 0.04, 0.0, 0.62, 0.06, 0.07, 0.86, 0.28, 0.13, 0.23, 0.72, 0.16, 0.13, 0.21, 0.21, 0.52, 0.07, 0.06, 0.08, 0.09, 0.01, 0.0, 0.0, 0.05, 0.0, 0.03, 0.09, 0.2, 0.01, 0.01, 0.01, 0.07, 0.02, 0.13, 0.0, 0.0, 0.23, 0.08, 0.0, 0.0, 0.0, 0.05, 0.04, 0.02, 0.04, 0.06, 0.12, 0.02, 0.07, 0.03, 0.02, 0.0, 0.11, 0.01, 0.09, 0.01, 0.01], "other_optical_frequencies_cm-1": [56, 68, 73, 77, 91, 91, 101, 111, 122, 123, 139, 151, 153, 165, 167, 168, 177, 192, 198, 207, 209, 214, 219, 238, 250, 276, 284, 290, 321, 325, 335, 345, 349, 380, 389, 402, 425, 447, 449, 458, 465, 501, 517, 519, 547, 556, 558, 637, 690, 713, 844, 844, 883, 886, 904, 930, 945, 957, 967, 969, 1013, 1016, 1044], "highest_polar_longitudinal_frequency_cm-1": 1093}, "structure": {"cell": {"a": 12.919, "b": 5.228, "c": 17.552, "beta": 104.08}, "sites": [["Ba", "8f", 0.1627, 0.0036, 0.3331], ["Gd", "8f", 0.1144, 0.0108, 0.5845], ["Si", "8f", 0.0623, 0.4541, 0.1836], ["Si", "8f", 0.1186, 0.4667, 0.9566], ["O", "4e", 0, 0.3549, 0.25], ["O", "8f", 0.0188, 0.3566, 0.4004], ["O", "8f", 0.071, 0.178, 0.9622], ["O", "8f", 0.0813, 0.2445, 0.6892], ["O", "8f", 0.1572, 0.4006, 0.5411], ["O", "8f", 0.1647, 0.2727, 0.1932], ["O", "8f", 0.2063, 0.4579, 0.9043]], "relaxed_in": "r²SCAN", "starting_structure": "a measured one from the Crystallography Open Database"}, "ground_state": {"method": "r²SCAN", "program": "dft", "energy_above_hull_meV_per_atom": 0, "magnetic_order": "antiferromagnetic", "kind_of_order_is_decided_in_this_method": false}, "notes_on_the_results": {"notes": ["Of the 7.41 that the ions add to the mean permittivity, 0.92 comes from the vibration at 82 cm⁻¹ (kinetic energy 58% Ba, 20% O and 16% Gd), 0.86 from that at 154 cm⁻¹ (45% O, 23% Gd, 18% Si and 13% Ba) and 0.72 from that at 184 cm⁻¹ (51% O, 30% Gd and 17% Si). The polar vibrations' mean frequency, weighted by what each adds and taken over inverse squares, is 145 cm⁻¹. That leaves out those under 82 cm⁻¹, which together add only 0.08.", "The lowest optical vibration's kinetic energy is 46% Gd, 31% Ba and 15% O, and the highest one's 56% O and 44% Si.", "The structure's symmetry forbids piezoelectricity.", "For comparison, the crystal was relaxed again and calculated wholly in PBEsol. Its volume there is 1.6% smaller. Its gap on the k-mesh is then 3.61 eV. That gives a mean electronic permittivity of 3.45 and a static one of 11.5, with the lowest vibration at 52 cm⁻¹. That relaxation, and any run in PBEsol with phonons or Berry phases, count in this record's times, but not in its values.", "The remaining notes are on the crystal's structure and ground state.", "The magnetic order is undecided, since the lowest states are too close to rank with confidence."]}, "run_times": {"this_property": ["r²SCAN finite-difference Γ-point phonons with their ground state (42 atoms, 25 k-points, spin-polarised): 1.8 h on 16 vCPUs (Intel Xeon).", "r²SCAN single point with Berry-phase polarisation, 64 runs (42 atoms, 5×5×5 k-mesh, spin-polarised): 1.8 to 7.7 min each on 16 vCPUs, summing to 4.9 h.", "HSE06 single point (42 atoms, 9 k-points, spin-polarised): 91 s on 16 vCPUs (Intel Xeon).", "HSE06 DFPT permittivity and Born charges with their ground state (42 atoms, 9 k-points, further k-points of its own for the field's response, spin-polarised): 16 min on 32 vCPUs (Intel Xeon).", "PBEsol single point, 2 runs (42 atoms, spin-polarised): 27 s (25 k-points) and 59 s (80 k-points) on 16 vCPUs (AMD EPYC).", "PBEsol relaxation (42 atoms, 25 k-points, spin-polarised, 6 steps): 39 s on 16 vCPUs (AMD EPYC).", "PBEsol single point with band energies, 2 runs (42 atoms, 80 k-points, spin-polarised): 78 s (bands at 27 k-points) and 99 s (bands at 49 k-points) on 16 vCPUs (AMD EPYC).", "PBEsol DFPT Γ-point phonons, permittivity and Born charges with their ground state (42 atoms, 25 k-points, further k-points of its own for the field's response, spin-polarised): 12 min on 16 vCPUs (Intel Xeon).", "Together these used 120 vCPU-hours."]}}